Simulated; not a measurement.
{"formula": "BaAg2MgV2O8", "space_group": "P-3", "property": "relaxed structure and formation energy", "method": {"name": "r²SCAN", "program": "dft", "known_error": "On oxides and halides in our tests, it missed measured formation enthalpies by 0.07 eV per atom and volumes by 1% on average. Its competing phases and elements may have used any of our builds. Put on one zero, their energies agreed within 0.13 meV per atom in nine of ten, but about one magnetic run in fifty ended in another state."}, "notes": ["A learned potential took the relaxation's first steps, and DFT finished it. No distortion of lower symmetry was looked for, except any that an order of spins or orbitals brings, so the crystal may be unstable against one.", "The hull is built from a list of measured and predicted phases of these elements, in the same method. Most of those were relaxed by a learned potential and then loosely by DFT, which in a few left the potential's cell as it was.", "In our tests the cohesive energies of 22 transition metals missed by 0.4 eV per atom on average, and a compound carries its elements' errors in proportion.", "A label such as O1 counts that element's sites, in the structure's order.", "Our list of phases has no other structure of this formula, so none was compared.", "r²SCAN puts Cu's and Ag's filled d levels too high, so such a compound's gap is typically 0.8 to 1.5 eV too narrow, and can close."], "structure": {"cell": {"a": 5.509, "c": 7.215}, "sites": [["Ag", "2d", "1/3", "2/3", 0.3175], ["Ba", "1a", 0, 0, 0], ["Mg", "1b", 0, 0, 0.5], ["V", "2d", "1/3", "2/3", 0.7489], ["O", "2d", "1/3", "2/3", 0.9815], ["O", "6g", 0.0897, 0.3331, 0.6757]], "relaxed_in": "r²SCAN", "before_relaxation": {"source": "a calculated one from the Materials Cloud three-dimensional crystals database, as copied in the data set Massive Atomic Diversity", "space_group": "P-3", "cell": {"a": 5.468, "c": 7.207}, "sites": [["Ag", "2d", "1/3", "2/3", 0.3118], ["Ba", "1a", 0, 0, 0], ["Mg", "1b", 0, 0, 0.5], ["V", "2d", "1/3", "2/3", 0.7475], ["O", "2d", "1/3", "2/3", 0.9804], ["O", "6g", 0.0809, 0.3313, 0.6763]]}}, "values": {"formation_energy_eV_per_atom": -2.353, "energy_above_hull_meV_per_atom": 0, "cohesive_energy_eV_per_atom": 5.32, "band_gap_eV": 3.26, "gap_is_direct": true, "least_direct_gap_eV": 3.26, "density_g_per_cm3": 5.32, "volume_Å3_per_atom": 13.54, "magnetic_order": "none", "dimensions_of_bonding": 3, "is_polar": false, "nearest_neighbours_Å": {"V–O": 1.68, "Mg–O": 2.08, "Ag–O": 2.33, "Ba–O": 2.86}, "neighbours": {"Ag": "4 O (3 at 2.33 and 1 at 2.42 Å) and 1 V at 3.11 Å [AgO₄, with angles of 91 and 120°]", "Ba": "12 O (6 at 2.86 and 6 at 3.18 Å) [distorted BaO₁₂ cuboctahedron]", "Mg": "6 O at 2.08 Å [MgO₆ octahedron, angles 87 to 93°]", "V": "4 O (1 at 1.68 and 3 at 1.73 Å) and 1 Ag at 3.11 Å [VO₄ tetrahedron]", "O1": "1 V at 1.68 Å, 1 Ag at 2.42 Å (V–O–Ag 180°) and 3 Ba at 3.18 Å", "O2": "1 V at 1.73 Å, 1 Mg at 2.08 Å, 1 Ag at 2.33 Å and 1 Ba at 2.86 Å"}, "shortest_distances_of_other_pairs_Å": {"Ag–Mg": 3.44, "Ba–Mg": 3.61, "Mg–V": 3.65, "Ba–V": 3.66, "Ag–Ba": 3.92}, "lowest_mixture_of_other_formulas": [{"formula": "BaMg2V2O8", "space_group": "I4_1/acd", "share_of_atoms": 0.464, "formation_energy_eV_per_atom": -2.963, "structure_is_from": "the Materials Project"}, {"formula": "Ag3VO4", "space_group": "C2/c", "share_of_atoms": 0.381, "formation_energy_eV_per_atom": -1.264, "structure_is_from": "the Materials Project"}, {"formula": "Ba3V2O8", "space_group": "R-3m", "share_of_atoms": 0.155, "formation_energy_eV_per_atom": -3.145, "structure_is_from": "the Materials Project"}], "energy_above_that_mixture_meV_per_atom": -9}, "notes_on_the_results": {"notes": ["Through its 4 O, Ag shares edges with 3 Ba, and corners with 3 Mg and 4 V. Through its 12 O, Ba shares faces with 2 Mg, and edges with 6 Ag, 6 Ba and 6 V. Through its 6 O, Mg shares faces with 2 Ba, and corners with 6 Ag and 6 V. Through its 4 O, V shares edges with 3 Ba, and corners with 4 Ag and 3 Mg.", "The formation energy is relative to fcc Ag, bcc Ba, hcp Mg, bcc V and O₂ molecules.", "The relaxed crystal is itself among the listed phases, one from our own calculations.", "No moments survive from a start with parallel spins.", "The band gap is direct, at a point near k = (0.44, −0.01, 0.46). The valence bands are as high at a point near k = (0.47, −0.03, 0.33), to within 0.01 eV. Here k is in the reciprocal axes of the conventional cell."]}, "run_times": {"relaxation_and_ground_state": ["r²SCAN single point, 2 runs (14 atoms): 9 s (48 k-points, spin-polarised) and 12 s (192 k-points) on 4 vCPUs (AMD EPYC).", "r²SCAN relaxation (14 atoms, 48 k-points, 7 steps): 11 s on 4 vCPUs (AMD EPYC).", "r²SCAN single point with band energies, 3 runs (14 atoms, 4×4×4 k-mesh): from 9 s (bands at 19 k-points) to 14 s (bands at 52 k-points) on 4 vCPUs (AMD EPYC), summing to 34 s.", "Together these used 4.4 vCPU-minutes."]}}